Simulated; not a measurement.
{"formula": "Zn2InTaN4", "space_group": "Pmn2_1", "property": "Bader charges", "method": {"name": "r²SCAN, with Bader's analysis of the density", "program": "our DFT code", "known_error": "In our tests on over 100 crystals, our DFT code's and VASP's mean charges of an element differed by 0.01 e in the median, and by about 0.3 e at most, in perchlorates, where our DFT code's match a calculation with all the electrons."}, "notes": ["A Bader charge is not an oxidation state: in a salt it's usually smaller, and in an alloy it also counts how the atoms share the space.", "Our own script averages the atoms' charges, and gives any maximum of the density on a bond between two like atoms of a non-metal or metalloid to those atoms.", "The values leave out spin–orbit coupling.", "The remaining notes are on the crystal's structure and ground state.", "The gap in r²SCAN is typically 20 to 30% too narrow, by our tests."], "values": {"mean_charges_e": {"Zn": 1.13, "In": 1.6, "Ta": 2.49, "N": -1.59}, "mean_basin_volumes_Å3": {"Zn": 10.9, "In": 14.6, "Ta": 11.8, "N": 14.4}}, "structure": {"cell": {"a": 6.777, "b": 5.769, "c": 5.419}, "sites": [["Zn", "4b", 0.249, 0.1678, 0], ["In", "2a", 0, 0.3282, 0.4992], ["Ta", "2a", 0, 0.6768, 0.0015], ["N", "2a", 0, 0.3522, 0.8986], ["N", "2a", 0, 0.6815, 0.3596], ["N", "4b", 0.2342, 0.8355, 0.8777]], "relaxed_in": "r²SCAN", "starting_structure": "a calculated one from the Alexandria database"}, "ground_state": {"method": "r²SCAN", "program": "our DFT code", "energy_above_hull_meV_per_atom": 0, "magnetic_order": "none"}, "run_times": {"this_property": ["Our DFT code, r²SCAN single point with Bader charges (16 atoms, 200 k-points): 36 s on 4 vCPUs (AMD EPYC)."]}}